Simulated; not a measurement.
{"formula": "CaCuP", "space_group": "P-6m2", "property": "Bader charges", "method": {"name": "r²SCAN, with Bader's analysis of the density", "program": "our DFT code", "known_error": "In our tests on over 100 crystals, our DFT code's and VASP's mean charges of an element differed by 0.01 e in the median, and by about 0.3 e at most, in perchlorates, where our DFT code's match a calculation with all the electrons."}, "notes": ["A Bader charge is not an oxidation state: in a salt it's usually smaller, and in an alloy it also counts how the atoms share the space.", "Our own script averages the atoms' charges, and gives any maximum of the density on a bond between two like atoms of a non-metal or metalloid to those atoms.", "Electrons between the atoms, as in an electride, count as an atom's unless the density has a maximum there."], "caution": "The crystal's structure or ground state is in some doubt; see the notes after the results.", "structure": {"cell": {"a": 3.962, "c": 4.087}, "sites": [["Ca", "1a", 0, 0, 0], ["Cu", "1d", "1/3", "2/3", 0.5], ["P", "1f", "2/3", "1/3", 0.5]], "relaxed_in": "r²SCAN", "starting_structure": "a calculated one from the Alexandria database"}, "values": {"mean_charges_e": {"Ca": 1.43, "Cu": -0.15, "P": -1.28}, "mean_basin_volumes_Å3": {"Ca": 13.4, "Cu": 16.9, "P": 25.2}}, "ground_state": {"method": "r²SCAN", "program": "our DFT code", "energy_above_hull_meV_per_atom": 33, "magnetic_order": "none"}, "notes_on_the_results": {"notes": ["The remaining notes are on the crystal's structure and ground state.", "The crystal lies 33 meV per atom above another structure of this formula, one from the Materials Project in space group P6_3/mmc."]}, "run_times": {"this_property": ["Our DFT code, r²SCAN single point with Bader charges (3 atoms, 4,624 k-points): 24 s on 4 vCPUs (Intel Xeon)."]}}